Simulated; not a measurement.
{"formula": "Sc2MgPt2", "space_group": "Immm", "property": "electric field gradients and quadrupole couplings", "method": {"name": "r²SCAN", "program": "dft", "known_error": "These runs use's own PAW data, which differ from the ground state's."}, "notes": ["The gradients are for atoms at rest. Vzz is the tensor's principal value of largest size. A coupling is the size of eQVzz/h, for the isotope's tabulated quadrupole moment Q (Stone, IAEA, INDC(NDS)-0833, 2021).", "Spin–orbit coupling is left out, which can move the gradients at and beside Pt. In our tests it moved some heavy elements' by next to nothing, and Bi's in Bi₂Se₃ by over half.", "We haven't compared a gradient at Pt with measurement, so the known error doesn't cover it."], "caution": "Some of these results are doubtful; see the notes after them.", "structure": {"cell": {"a": 4.351, "b": 5.652, "c": 7.653}, "sites": [["Sc", "4i", 0, 0, 0.2998], ["Mg", "2b", 0, 0.5, 0.5], ["Pt", "4g", 0, 0.2666, 0]], "relaxed_in": "r²SCAN", "starting_structure": "a calculated one from the Alexandria database"}, "values": {"sites": {"Sc": {"Vzz_1e21_V_per_m2": -1.92, "asymmetry": 0.45, "isotope": "45Sc", "quadrupole_coupling_size_MHz": 10.2, "highest_NQR_line_MHz": 2.14}, "Mg": {"Vzz_1e21_V_per_m2": 3.75, "asymmetry": 0.5, "isotope": "25Mg", "quadrupole_coupling_size_MHz": 18.1, "highest_NQR_line_MHz": 5.18}, "Pt": {"Vzz_1e21_V_per_m2": 25.4, "asymmetry": 0.69, "Vzz_axis": "along c"}}}, "ground_state": {"method": "r²SCAN", "program": "dft", "energy_above_hull_meV_per_atom": 35, "magnetic_order": "none"}, "notes_on_the_results": {"notes": ["By Löwdin's projections in the DFT code, Pt's d orbitals hold 9.11 electrons, and dxy + dx²−y² − (dxz + dyz)/2 − dz² is −0.01, with z along the axis of Vzz. These counts move charge from anions to cations, so they compare only between sites with like neighbours, and to about 0.03 electron. A positive imbalance makes Vzz more positive, but uneven p orbitals, which aren't counted, often outweigh it.", "The gradient at Pt is what is left of large parts that cancel.", "At Sc and Mg, a coarser mesh of k-points may change the gradient by up to a quarter, or by 0.04 × 10²¹ V/m² where it is small.", "The remaining notes are on the crystal's structure and ground state.", "Another structure of this formula, one from OQMD in space group P4/mbm, lies 15 meV per atom below the crystal."]}, "run_times": {"this_property": ["r²SCAN single point with electric field gradients (5 atoms, 4,608 k-points): 43 s on 4 vCPUs (Intel Xeon).", "r²SCAN single point with electric field gradients on a coarser k-mesh as a check (5 atoms, 2,025 k-points): 21 s on 4 vCPUs (Intel Xeon).", "r²SCAN single point (5 atoms, 1,152 k-points): 40 s on 4 vCPUs (Intel Xeon).", "Together these used 6.9 vCPU-minutes."]}}